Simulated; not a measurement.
{"material": "amorphous SiO₂/largely crystalline HfO₂ with an oxide layer of 50% Al and 50% P", "family": "dipole layers between amorphous silica and largely crystalline hafnia", "design": {"dopant": "P", "codopant": "Al", "share": 50}, "added_cations_1e14_per_cm2": {"Al": 3.63, "P": 3.63}, "method": "Learned potentials made this structure. NEP89 quenched the two films, and PET-MAD relaxed them, and then, with every mass set to 25 u, melted the middle of the stack at 5000 K, held it at 3200 K for 4.5 ps, cooled it to 1400 K in 9 ps and then to 100 K, and relaxed it. r²SCAN at 500 eV (PAW, Γ point, dipole correction) then relaxed it for up to 12 steps, towards 0.12 eV/Å. Atoms tagged 0 stayed where the potentials put them, and those tagged 2 moved as one body. The undoped stacks' and crystalline oxides' values were calculated beforehand in the DFT code, with the same PAW files. A threshold shift is the vacuum step of a blank, which is the same stack with a layer of HfO₂, less this stack's. In trials with P alone, no chain of bonds joined the silica to the hafnia in 3 of 16 cells. The shift of such a cell is that of two separate faces with the oxide between them, and not of a bonded gate stack.", "check_against_measurements": "This method missed its check: for six elements, differences between mean shifts were 0.32 V off, where 0.25 was allowed and predicting no change gives 0.44. That supports a large change's direction, and not its size. The other quantities are unchecked. Measured with Al alone, in other stacks: +40 mV for each 10¹⁴/cm² (Suarez-Segovia et al., IEEE Electron Device Letters), and +0.12 V for 0.56 nm of its oxide (Zheng et al., IEEE Transactions on Electron Devices, 2022). No measured shift was compared for P.", "limits": "There is no silicon channel, gate metal or fixed charge, and the layer was put at the interface by hand. The potentials have no explicit long-range electrostatics. PET-MAD's energies favour large dipoles more than r²SCAN's do, so it probably exaggerates differences between layers. The slab's free faces can set its gap. The melt's height is fixed by an assumed volume for each oxide, which the added thickness mostly repeats.", "note": "This is one small glass. Its step scatters from glass to glass by 0.6 to 1.2 V, depending on the layer, so only the mean of many is a prediction. A state's shares are as the DFT code divides it among the atoms, and another division would give other shares.", "zero_of_the_shifts": "The blank only adds HfO₂ to HfO₂, which should shift nothing, yet its vacuum step lies 0.26 ± 0.05 V from that of the stack with no layer, for an unknown cause. So the zero of these shifts is unsure by about that much, and those from the blank were mostly more negative than the measured ones. This layer's mean shift is negative from the blank and positive from the stack with no layer, so the calculation doesn't show which way it moves a threshold.", "threshold_shift_of_all_cells_V": {"mean": -0.025, "standard_error": 0.11, "cells": 124, "mean_from_the_stack_with_no_layer": 0.246}, "r2SCAN": {"vacuum_step_hafnia_less_silica_eV": 2.203, "slab_gap_eV": 2.719, "highest_filled_state_shares": {"Si": 0.0, "O": 0.96, "Hf": 0.01, "P": 0.02, "Al": 0.0}, "lowest_empty_state_shares": {"Si": 0.34, "O": 0.66, "Hf": 0.0, "P": 0.0, "Al": 0.0}, "threshold_shift_V": -2.6, "largest_force_left_eV_per_angstrom": 0.04, "dopants": {"Al": {"effective_coordination_number": 4.34, "oxygen_bond_angstrom": 1.802, "share_of_its_oxygens_on_Si": 0.06, "share_of_its_oxygens_on_Hf": 0.76}, "P": {"effective_coordination_number": 3.89, "oxygen_bond_angstrom": 1.532, "share_of_its_oxygens_on_Si": 0.0, "share_of_its_oxygens_on_Hf": 0.67}}, "Si_O_Si_bridges": 45, "oxygens_on_one_Si": 5, "O_O_bonds": 0}, "structure_from_the_learned_potentials": {"cell_angstrom": [10.5, 10.5, 30.0], "elements": "Si O O Si Si Si Si O O Si Si O Si O O O O O O Si O O Si O O O O Si O Si O Si O O O O O O Si O O O Si O Si O Si Si O Si O Si Si O O Si O O O O O O O Si O Si O O O O O O O O O O Hf O O O O O O Hf Hf O Hf Hf Hf Hf O Hf O O Hf Hf Hf O O O O O O Hf Hf O O O O O O O Hf O O Hf O O O O O Hf O Hf O O O O O O O Hf O Hf O Hf Hf O O O Hf O Hf Hf P O O Al P P O O O Al O O Al O O Al P O O O O O O O", "tags": "111001111100101010001101100110101000101010111000011100101001101101110101111211211211111112111211211121221121112122111221211122121221121121112211111111111111111111111111", "positions_angstrom": [[0.386, 1.149, 12.8], [4.09, 2.65, 12.367], [3.323, 8.068, 11.277], [3.596, 3.694, 6.432], [5.059, 10.08, 8.252], [6.93, 5.436, 12.922], [1.631, 5.691, 13.759], [9.805, 2.332, 12.472], [0.013, 4.406, 11.206], [1.859, 7.376, 11.283], [6.963, 6.134, 8.019], [6.933, 4.547, 8.31], [9.988, 9.399, 10.828], [4.485, 0.013, 5.042], [4.089, 3.372, 14.934], [4.47, 0.942, 7.556], [1.704, 1.464, 11.871], [0.477, 1.61, 7.699], [4.698, 9.013, 7.104], [1.615, 8.083, 6.891], [5.49, 4.719, 13.004], [10.215, 5.847, 9.134], [4.222, 6.594, 6.385], [8.157, 3.521, 10.525], [7.076, 6.416, 11.656], [10.227, 4.294, 7.041], [6.672, 10.283, 8.418], [4.394, 9.245, 11.083], [2.78, 4.747, 13.096], [5.058, 1.201, 6.039], [8.27, 4.42, 12.859], [3.952, 9.093, 5.64], [9.986, 10.401, 9.521], [4.401, 7.62, 5.104], [2.312, 8.982, 5.682], [0.42, 6.954, 6.818], [0.91, 1.239, 14.324], [8.428, 6.353, 7.317], [4.361, 2.565, 8.988], [5.656, 6.439, 7.127], [1.978, 5.998, 10.386], [4.059, 3.789, 7.98], [3.272, 1.51, 11.614], [3.333, 1.908, 9.962], [7.28, 3.265, 9.233], [4.502, 2.638, 5.588], [7.608, 0.792, 7.52], [0.862, 3.185, 7.516], [8.03, 2.126, 8.391], [7.159, 7.767, 10.764], [0.722, 8.34, 10.644], [0.819, 4.971, 9.942], [9.959, 5.845, 7.557], [2.048, 3.235, 6.416], [8.57, 8.565, 10.861], [10.395, 0.1, 7.953], [6.896, 7.181, 9.256], [1.39, 3.783, 8.943], [3.802, 5.15, 5.784], [4.236, 9.752, 9.534], [3.999, 0.088, 11.88], [8.996, 0.065, 7.09], [7.315, 6.229, 14.274], [4.119, 3.889, 13.43], [0.916, 9.347, 7.692], [9.213, 3.617, 11.76], [5.818, 2.596, 9.587], [5.906, 8.706, 11.225], [6.688, 1.162, 6.204], [1.457, 6.984, 12.778], [2.917, 7.122, 7.3], [4.958, 6.709, 15.967], [6.632, 8.257, 20.92], [5.851, 4.13, 20.528], [6.258, 1.61, 19.821], [6.742, 0.253, 24.958], [1.7, 5.924, 19.503], [10.251, 5.418, 20.135], [8.672, 6.03, 23.318], [10.302, 8.09, 15.843], [1.534, 3.501, 20.176], [9.936, 3.989, 22.577], [8.155, 1.598, 16.786], [8.063, 1.414, 18.873], [9.05, 4.694, 15.002], [8.768, 5.908, 16.597], [2.947, 8.943, 19.513], [5.644, 3.824, 18.64], [0.207, 2.344, 21.498], [5.27, 5.83, 23.828], [9.134, 7.684, 21.158], [5.579, 2.424, 21.908], [2.876, 7.199, 18.132], [3.582, 9.421, 23.786], [5.649, 10.102, 20.206], [10.291, 5.923, 22.081], [7.608, 7.608, 22.612], [4.067, 7.107, 21.89], [6.587, 0.978, 14.901], [9.399, 8.284, 18.371], [6.654, 4.831, 24.802], [3.824, 3.012, 17.94], [0.374, 7.531, 23.082], [5.502, 9.872, 23.768], [5.284, 6.344, 20.542], [7.485, 9.906, 19.253], [7.416, 2.696, 22.869], [6.449, 5.965, 22.153], [7.788, 6.484, 19.182], [7.291, 8.305, 16.565], [1.994, 2.493, 22.703], [5.355, 5.751, 18.417], [2.746, 0.565, 22.531], [6.068, 7.9, 23.938], [9.379, 2.153, 20.04], [9.038, 5.184, 18.507], [7.434, 3.367, 15.12], [6.387, 0.285, 22.151], [4.628, 4.117, 22.805], [4.623, 9.064, 16.977], [3.515, 6.561, 24.33], [2.92, 4.024, 21.759], [0.589, 5.962, 17.818], [6.194, 7.878, 15.045], [8.55, 9.287, 23.229], [9.894, 0.821, 22.673], [9.004, 0.556, 14.591], [8.907, 2.417, 24.908], [2.136, 6.155, 15.199], [1.843, 5.656, 22.296], [4.462, 1.307, 23.355], [10.432, 1.446, 16.053], [3.491, 5.225, 20.121], [8.184, 0.946, 23.789], [3.853, 9.769, 21.236], [10.203, 9.296, 22.086], [8.308, 4.072, 24.003], [1.568, 0.86, 20.7], [3.858, 2.29, 20.854], [3.775, 0.238, 18.959], [2.465, 7.689, 23.086], [1.461, 9.62, 22.834], [2.509, 1.854, 19.1], [1.501, 7.424, 16.484], [7.049, 2.105, 15.847], [1.409, 1.664, 17.433], [0.152, 5.063, 13.94], [4.092, 2.327, 16.292], [3.874, 9.65, 15.761], [10.293, 9.559, 18.634], [9.728, 0.203, 17.803], [3.785, 0.677, 15.864], [1.228, 9.252, 18.249], [8.869, 7.71, 16.666], [7.369, 9.252, 13.916], [4.663, 9.215, 14.519], [4.677, 7.254, 17.599], [5.858, 2.379, 16.794], [4.843, 8.171, 19.298], [8.048, 8.166, 19.711], [7.709, 0.232, 13.821], [7.48, 0.874, 12.516], [9.992, 3.349, 16.052], [2.455, 9.077, 15.749], [10.289, 10.256, 12.167], [7.721, 3.628, 18.435], [1.638, 7.695, 20.509], [10.049, 9.854, 20.097]]}, "structure_after_r2SCAN": {"cell_angstrom": [10.5, 10.5, 30.0], "elements": "Si O O Si Si Si Si O O Si Si O Si O O O O O O Si O O Si O O O O Si O Si O Si O O O O O O Si O O O Si O Si O Si Si O Si O Si Si O O Si O O O O O O O Si O Si O O O O O O O O O O Hf O O O O O O Hf Hf O Hf Hf Hf Hf O Hf O O Hf Hf Hf O O O O O O Hf Hf O O O O O O O Hf O O Hf O O O O O Hf O Hf O O O O O O O Hf O Hf O Hf Hf O O O Hf O Hf Hf P O O Al P P O O O Al O O Al O O Al P O O O O O O O", "tags": "111001111100101010001101100110101000101010111000011100101001101101110101111211211211111112111211211121221121112122111221211122121221121121112211111111111111111111111111", "positions_angstrom": [[0.364, 1.109, 12.82], [4.08, 2.644, 12.332], [3.33, 8.05, 11.288], [3.596, 3.694, 6.432], [5.059, 10.08, 8.252], [6.934, 5.413, 12.935], [1.629, 5.65, 13.773], [9.801, 2.296, 12.439], [0.018, 4.394, 11.203], [1.866, 7.357, 11.296], [6.963, 6.134, 8.019], [6.933, 4.547, 8.31], [9.996, 9.37, 10.824], [4.485, 0.013, 5.042], [4.102, 3.296, 14.914], [4.47, 0.942, 7.556], [1.69, 1.422, 11.873], [0.477, 1.61, 7.699], [4.698, 9.013, 7.104], [1.615, 8.083, 6.891], [5.498, 4.683, 12.988], [10.221, 5.84, 9.13], [4.222, 6.594, 6.385], [8.176, 3.53, 10.511], [7.077, 6.385, 11.653], [10.227, 4.294, 7.041], [6.672, 10.283, 8.418], [4.401, 9.227, 11.088], [2.797, 4.73, 13.098], [5.058, 1.201, 6.039], [8.272, 4.399, 12.853], [3.952, 9.093, 5.64], [9.989, 10.379, 9.515], [4.401, 7.62, 5.104], [2.312, 8.982, 5.682], [0.42, 6.954, 6.818], [0.914, 1.212, 14.33], [8.428, 6.353, 7.317], [4.354, 2.582, 9.013], [5.656, 6.439, 7.127], [1.989, 5.991, 10.374], [4.059, 3.789, 7.98], [3.255, 1.488, 11.623], [3.328, 1.89, 9.958], [7.285, 3.268, 9.238], [4.502, 2.638, 5.588], [7.608, 0.792, 7.52], [0.862, 3.185, 7.516], [8.03, 2.126, 8.391], [7.167, 7.74, 10.777], [0.739, 8.321, 10.633], [0.822, 4.968, 9.95], [9.959, 5.845, 7.557], [2.048, 3.235, 6.416], [8.586, 8.523, 10.837], [10.395, 0.1, 7.953], [6.895, 7.165, 9.259], [1.39, 3.783, 8.943], [3.802, 5.15, 5.784], [4.244, 9.719, 9.527], [4.004, 0.076, 11.864], [8.996, 0.065, 7.09], [7.307, 6.21, 14.276], [4.127, 3.857, 13.432], [0.916, 9.347, 7.692], [9.221, 3.602, 11.766], [5.816, 2.615, 9.589], [5.912, 8.684, 11.206], [6.688, 1.162, 6.204], [1.451, 6.938, 12.775], [2.917, 7.122, 7.3], [4.982, 6.632, 15.962], [6.624, 8.153, 20.908], [5.852, 4.045, 20.522], [6.256, 1.51, 19.811], [6.727, 0.149, 24.953], [1.684, 5.812, 19.503], [10.232, 5.322, 20.126], [8.657, 5.926, 23.313], [10.29, 8.0, 15.836], [1.517, 3.416, 20.173], [9.921, 3.885, 22.572], [8.177, 1.507, 16.743], [8.051, 1.329, 18.86], [9.058, 4.634, 15.021], [8.751, 5.832, 16.594], [2.941, 8.848, 19.528], [5.639, 3.733, 18.648], [0.187, 2.241, 21.516], [5.255, 5.726, 23.823], [9.122, 7.584, 21.152], [5.565, 2.333, 21.917], [2.873, 7.112, 18.126], [3.568, 9.317, 23.781], [5.654, 10.003, 20.212], [10.274, 5.818, 22.084], [7.594, 7.504, 22.607], [4.045, 7.017, 21.864], [6.604, 0.916, 14.852], [9.396, 8.2, 18.372], [6.639, 4.727, 24.797], [3.825, 2.917, 17.924], [0.359, 7.427, 23.077], [5.487, 9.768, 23.763], [5.266, 6.248, 20.536], [7.487, 9.807, 19.253], [7.401, 2.592, 22.863], [6.431, 5.87, 22.143], [7.791, 6.399, 19.151], [7.309, 8.267, 16.571], [1.979, 2.389, 22.698], [5.347, 5.656, 18.402], [2.731, 0.461, 22.525], [6.053, 7.796, 23.933], [9.364, 2.04, 20.033], [9.033, 5.091, 18.508], [7.458, 3.296, 15.092], [6.372, 0.181, 22.146], [4.613, 4.013, 22.8], [4.642, 8.986, 16.938], [3.501, 6.457, 24.325], [2.9, 3.927, 21.765], [0.58, 5.875, 17.806], [6.186, 7.855, 15.08], [8.536, 9.183, 23.224], [9.88, 0.717, 22.668], [9.018, 0.518, 14.49], [8.892, 2.313, 24.902], [2.133, 6.114, 15.209], [1.828, 5.552, 22.29], [4.448, 1.203, 23.349], [10.435, 1.386, 16.077], [3.477, 5.122, 20.111], [8.169, 0.842, 23.784], [3.853, 9.683, 21.226], [10.19, 9.184, 22.096], [8.293, 3.968, 23.998], [1.56, 0.775, 20.688], [3.855, 2.211, 20.83], [3.732, 0.137, 18.932], [2.451, 7.584, 23.081], [1.446, 9.516, 22.829], [2.512, 1.77, 19.114], [1.482, 7.364, 16.517], [7.068, 2.029, 15.815], [1.387, 1.613, 17.425], [0.164, 4.99, 13.929], [4.104, 2.251, 16.286], [3.862, 9.583, 15.746], [10.284, 9.473, 18.642], [9.729, 0.117, 17.804], [3.78, 0.609, 15.843], [1.214, 9.148, 18.246], [8.868, 7.626, 16.682], [7.37, 9.19, 13.873], [4.638, 9.152, 14.487], [4.663, 7.159, 17.599], [5.875, 2.294, 16.756], [4.833, 8.084, 19.282], [8.041, 8.07, 19.712], [7.704, 0.173, 13.768], [7.458, 0.793, 12.452], [9.994, 3.293, 16.059], [2.446, 9.01, 15.744], [10.293, 10.218, 12.158], [7.714, 3.53, 18.422], [1.625, 7.589, 20.5], [10.061, 9.764, 20.103]]}, "run_times": ["melt and quench of 2 cells with the learned potential PET-MAD, 64 runs (168 atoms): 2,604 to 7,128 s each on 4 vCPUs (AMD EPYC, Intel Xeon).", "r²SCAN relaxation, 127 runs (168 atoms): 114 to 1,436 s each on 16 vCPUs (AMD EPYC, Intel Xeon).", "HSE06 single point, 4 runs (168 atoms): 409 to 771 s each on 16 vCPUs (AMD EPYC, Intel Xeon)."]}